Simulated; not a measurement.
{"formula": "SrAgScF6", "space_group": "P-31c", "property": "spin–orbit splittings at the band edges", "method": {"name": "r²SCAN with spin–orbit coupling", "program": "dft", "known_error": "In our tests on 11 semiconductors with no atom heavier than tellurium, r²SCAN's split-off energies were typically 5% under the measured ones (in Carrier and Wei, arXiv:cond-mat/0403409), while its gaps are usually too narrow, and its spin splittings have had only one test against measurement (Sakano et al., arXiv:1205.3005)."}, "notes": ["The bands, and so the gap, were made self-consistent with spin–orbit coupling, with no atom moved.", "The crystal has an inversion, which with time reversal keeps every level twofold, so no band's spins are split.", "The remaining notes are on the crystal's structure and ground state.", "r²SCAN puts Cu's and Ag's filled d levels too high, so such a compound's gap is typically 1 to 2 eV too narrow, and can close."], "structure": {"cell": {"a": 5.817, "c": 10.055}, "sites": [["Ag", "2c", "1/3", "2/3", 0.25], ["Sr", "2b", 0, 0, 0], ["Sc", "2d", "2/3", "1/3", 0.25], ["F", "12i", 0.0562, 0.3716, 0.6358]], "relaxed_in": "r²SCAN", "starting_structure": "a calculated one from the Alexandria database"}, "values": {"r²SCAN_gap_without_the_coupling_eV": 3.71, "r²SCAN_gap_with_the_coupling_eV": 3.62, "valence_top_at": "Γ", "conduction_bottom_at": "Γ", "valence_spin_splitting_meV": 0, "valence_spin_splitting_coefficient_α_eV_Å": 0, "conduction_spin_splitting_meV": 0, "conduction_spin_splitting_coefficient_α_eV_Å": 0}, "ground_state": {"method": "r²SCAN", "program": "dft", "energy_above_hull_meV_per_atom": 60, "magnetic_order": "none"}, "notes_on_the_results": {"notes": ["Without the coupling, neither edge is a threefold level that lies clear of the other bands, so no split-off energy is given."]}, "run_times": {"this_property": ["r²SCAN+SOC single point with band energies (18 atoms, 48 k-points, with a search for the band edges over many further k-points): 14 s on 16 vCPUs (AMD EPYC)."]}}